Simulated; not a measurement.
{"formula": "LaRh5Si2", "space_group": "Immm", "property": "surface energy and work function", "of": {"face": "(1 0 0)", "termination": "LaRh5Si2, with LaRh5Si2 at 1.94 Å beneath it as cut"}, "method": {"name": "r²SCAN on a slab", "program": "dft", "known_error": "In our r²SCAN tests, work functions were 0.2 eV too low on average and up to 0.7 (37 faces of 16 crystals), and five elements' mean surface energies within 21% of measurement; compounds' are untested."}, "notes": ["The surface stress is rough: in our test on one face of a metal, it went from 0.8 to 1.9 N/m with the mesh and the thickness.", "The slab is bare and stoichiometric. A learned potential (PET-OMat) chose its cut and starting positions, from which r²SCAN relaxed it. A reconstruction may have been missed, and no other thickness was tried."], "structure": {"cell": {"a": 3.885, "b": 6.691, "c": 9.887}, "sites": [["La", "2a", 0, 0, 0], ["Rh", "2d", 0.5, 0, 0.5], ["Rh", "8l", 0, 0.1997, 0.3509], ["Si", "4j", 0.5, 0, 0.268]], "relaxed_in": "r²SCAN", "starting_structure": "a calculated one from the Alexandria database", "slab": {"atoms": 48, "thickness_A": 11.7, "surface_cell": {"a": 6.69, "b": 9.89, "gamma": 90.0}}}, "values": {"surface_energy_J_per_m2": 1.87, "work_function_eV": 4.21, "tensile_surface_stress_averaged_over_directions_N_per_m": 1.8, "outer_atoms_move_out_from_slab_middle_A": {"Rh": -0.1, "Si": -0.08, "La": -0.05}}, "ground_state": {"method": "r²SCAN", "program": "dft", "energy_above_hull_meV_per_atom": 17, "magnetic_order": "none"}, "notes_on_the_results": {"notes": ["The cut breaks 18.1 Rh–Rh (2.78 to 2.86 Å), 12.1 La–Rh (3.16 Å), 12.1 Rh–Si (2.50 Å), 6.0 La–Si (3.29 Å) and 3.0 La–La (3.89 Å) bonds per nm², for the two new faces together."]}, "run_times": {"this_property": ["The learned potential PET-OMat, first guess at the structure, which DFT may not use (8 atoms): 9 s on 4 vCPUs (Intel Xeon).", "The learned potential PET-OMat, screening and relaxations of candidate slabs, 3 runs (at most 112 atoms): from 31 s (1 face) to 3.5 min (14 faces) on 16 vCPUs, summing to 4.7 min.", "r²SCAN relaxation in a fixed cell, 4 runs (cell with vacuum): from 53 s (40 atoms, 36 k-points, 6 steps) to 2.1 min (48 atoms, 30 k-points, 6 steps) on 16 vCPUs, summing to 6.5 min.", "r²SCAN single point, 8 runs: from 26 s (8 atoms, 2,106 k-points) to 3.0 min (48 atoms, 63 k-points, cell with vacuum) on 16 vCPUs, summing to 13 min.", "Together these used 6.4 vCPU-hours.", "These runs were for 4 cuts of its faces together."]}}